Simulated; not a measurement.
{"formula": "Fe2Ge", "space_group": "I4/mmm", "property": "relaxed structure and formation energy", "method": {"name": "r²SCAN", "program": "dft", "known_error": "On magnetic metals in our tests, it missed measured formation enthalpies by 0.08 eV per atom and volumes by 2% on average. Its competing phases and elements may have used any of our builds. Put on one zero, their energies agreed within 0.13 meV per atom in nine of ten, but about one magnetic run in fifty ended in another state."}, "notes": ["A learned potential took the relaxation's first steps, and DFT finished it. No distortion of lower symmetry was looked for, except any that an order of spins or orbitals brings, so the crystal may be unstable against one.", "The hull is built from a list of measured and predicted phases of these elements, in the same method. Most of those were relaxed by a learned potential and then loosely by DFT, which in a few left the potential's cell as it was.", "In our tests the cohesive energies of 22 transition metals missed by 0.4 eV per atom on average, and a compound carries its elements' errors in proportion.", "The states at the Fermi level are averaged over about 0.1 eV.", "The formation energy is relative to ferromagnetic bcc Fe and diamond Ge.", "r²SCAN puts the magnetic metals Cr, Fe and Co too low in energy beside many of their compounds, so one that has been made can seem unstable, most of all where that element is among its competing phases. In our tests, the formation energies of CoSb, Co₂P, Zr₂Co, HfCo₂, FeGe, FeSi and Cr₃Si lay about 0.1 to 0.2 eV per atom above measured ones, but those of Pt's alloys with Cr or Fe (CrPt₃, FePt, FePt₃ and Fe₃Pt) lay about as far below.", "r²SCAN can give a metal moments that are too large, or that the real one lacks, and can choose the wrong order."], "values": {"formation_energy_eV_per_atom": 0.019, "energy_above_hull_meV_per_atom": 86, "cohesive_energy_eV_per_atom": 4.38, "band_gap_eV": 0.0, "states_at_fermi_level_per_eV_per_atom": 0.59, "unenhanced_sommerfeld_coefficient_mJ_per_K2_per_mol_of_atoms": 1.39, "density_g_per_cm3": 8.04, "volume_Å3_per_atom": 12.69, "magnetic_order": "ferromagnetic", "kind_of_order_is_decided_in_this_method": true, "net_moment_μB_per_formula_unit": 5.24, "dimensions_of_bonding": 3, "is_polar": false, "nearest_neighbours_Å": {"Fe–Fe": 2.54, "Fe–Ge": 2.56}, "neighbours": {"Fe": "5 Fe (4 at 2.54 and 1 at 2.63 Å) and 5 Ge (1 at 2.56 and 4 at 2.58 Å)", "Ge": "10 Fe (2 at 2.56 and 8 at 2.58 Å)"}, "shortest_distances_of_other_pairs_Å": {"Ge–Ge": 3.13}, "lowest_mixture_of_other_formulas": [{"formula": "Fe3Ge", "space_group": "Pm-3m", "share_of_atoms": 0.889, "formation_energy_eV_per_atom": -0.075, "structure_is_from": "the Materials Project"}, {"formula": "Ge", "share_of_atoms": 0.111}], "energy_above_that_mixture_meV_per_atom": 86}, "structure": {"cell": {"a": 3.133, "c": 7.755}, "sites": [["Fe", "4e", 0, 0, 0.3303], ["Ge", "2a", 0, 0, 0]], "relaxed_in": "r²SCAN", "before_relaxation": {"source": "a calculated one from the Alexandria database", "space_group": "I4/mmm", "cell": {"a": 3.116, "c": 7.805}, "sites": [["Fe", "4e", 0, 0, 0.3294], ["Ge", "2a", 0, 0, 0]]}}, "notes_on_the_results": {"notes": ["Another structure of this formula, one built by analogy with a form of Ni₂Ge, in space group Pnma, lies 4 meV per atom below the crystal, which counts as a tie, and has nearly the same volume."]}, "run_times": {"relaxation_and_ground_state": ["The learned potential PET-OMat, first guess at the structure, which DFT may not use (3 atoms): 10 s on 4 vCPUs (Intel Xeon).", "r²SCAN single point, 15 runs: from 5 s (3 atoms, 1,125 k-points, light settings) to 17 s (6 atoms, 128 k-points, spin-polarised) on 4 vCPUs, summing to 2.2 min.", "r²SCAN single point, 2 runs (spin-polarised): 9 s (12 atoms, 432 k-points, light settings) and 11 s (6 atoms, 2,700 k-points) on 16 vCPUs (AMD EPYC).", "r²SCAN relaxation (3 atoms, 972 k-points, spin-polarised, 6 steps): 36 s on 4 vCPUs (Intel Xeon).", "r²SCAN relaxation, 6 runs (spin-polarised): from 6 s (6 atoms, 486 k-points, 8 steps) to 24 s (12 atoms, 288 k-points, 7 steps) on 16 vCPUs (AMD EPYC), summing to 82 s.", "r²SCAN single point (3 atoms, 1,125 k-points, spin-polarised, light settings): 19 s on 4 vCPUs (AMD EPYC).", "r²SCAN single point with band energies (3 atoms, 5,400 k-points, bands at 460 k-points, spin-polarised): 33 s on 4 vCPUs (AMD EPYC).", "Together these used 43 vCPU-minutes."]}}